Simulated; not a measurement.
{"formula": "Cs2AgNpO6", "space_group": "I4/mmm", "property": "relaxed structure and formation energy", "method": {"name": "r²SCAN", "program": "dft", "known_error": "On compounds of Pa to Cm in our tests, with or without rVV10, it missed over 50 measured formation enthalpies by 0.07 to 0.08 eV per atom and 147 volumes by 2.2% on average."}, "notes": ["A learned potential took the relaxation's first steps, and DFT finished it. No distortion of lower symmetry was looked for, except any that an order of spins or orbitals brings, so the crystal may be unstable against one.", "The values with spin–orbit coupling rest on a further run, with no atom moved. All the others leave it out. With Pa to Cm we haven't tested the coupling's effect on the formation energy against measurement, and it can differ much between functionals and between programs.", "The hull is built from a list of measured and predicted phases of these elements, in the same method. Most of those were relaxed by a learned potential and then loosely by DFT, which in a few left the potential's cell as it was.", "In our tests the cohesive energies of 22 transition metals missed by 0.4 eV per atom on average, and a compound carries its elements' errors in proportion.", "In our tests the cohesive energies of Th to Cm missed by up to 1 eV per atom.", "A label such as O1 counts that element's sites, in the structure's order.", "The formation energy is relative to bcc Cs, fcc Ag, α-Np and O₂ molecules.", "Our list of phases has no other structure of this formula, so none was compared.", "Neptunium has no stable isotope, so this crystal is radioactive.", "Where empty 5f levels set the gap, that in r²SCAN can be far narrower than a hybrid functional's, and we haven't tested it against measurement."], "caution": "Some of these results are doubtful; see the notes after them.", "structure": {"cell": {"a": 5.786, "c": 10.704}, "sites": [["Cs", "4d", 0, 0.5, 0.25], ["Ag", "2a", 0, 0, 0], ["Np", "2b", 0, 0, 0.5], ["O", "4e", 0, 0, 0.3268], ["O", "8h", 0.2451, 0.2451, 0]], "relaxed_in": "r²SCAN", "before_relaxation": {"source": "a calculated one from the Alexandria database", "space_group": "I4/mmm", "cell": {"a": 5.838, "c": 11.094}, "sites": [["Cs", "4d", 0, 0.5, 0.25], ["Ag", "2a", 0, 0, 0], ["Np", "2b", 0, 0, 0.5], ["O", "4e", 0, 0, 0.329], ["O", "8h", 0.2478, 0.2478, 0]]}}, "values": {"formation_energy_eV_per_atom": -1.858, "energy_above_hull_meV_per_atom": 67, "cohesive_energy_eV_per_atom": 4.42, "band_gap_eV": 0.85, "gap_is_direct": true, "least_direct_gap_eV": 0.85, "density_g_per_cm3": 6.55, "volume_Å3_per_atom": 17.92, "magnetic_order": "none", "formation_energy_with_spin_orbit_eV_per_atom": -1.898, "band_gap_with_spin_orbit_eV": 0.81, "least_direct_gap_with_spin_orbit_eV": 0.88, "dimensions_of_bonding": 3, "is_polar": false, "nearest_neighbours_Å": {"Np–O": 1.85, "Ag–O": 2.01, "Cs–O": 3.01}, "neighbours": {"Cs": "12 O (4 at 3.01 and 8 at 3.37 Å)", "Ag": "4 O at 2.01 Å [AgO₄ square]", "Np": "6 O (2 at 1.85 and 4 at 2.09 Å, the nearest two 180° apart) [NpO₆ octahedron, uneven bonds]", "O1": "1 Np at 1.85 Å and 4 Cs at 3.01 Å", "O2": "1 Ag at 2.01 Å, 1 Np at 2.09 Å and 4 Cs at 3.37 Å"}, "shortest_distances_of_other_pairs_Å": {"Cs–Ag": 3.94, "Cs–Np": 3.94}, "lowest_mixture_of_other_formulas": [{"formula": "Cs2NpO4", "space_group": "I4/mmm", "share_of_atoms": 0.7, "formation_energy_eV_per_atom": -2.701, "structure_is_from": "the Materials Project"}, {"formula": "AgO", "space_group": "P2_1/c", "share_of_atoms": 0.2, "formation_energy_eV_per_atom": -0.156, "structure_is_from": "the Materials Project"}, {"formula": "O2", "space_group": "C2/m", "share_of_atoms": 0.1, "formation_energy_eV_per_atom": -0.028, "structure_is_from": "the Materials Project"}], "energy_above_that_mixture_meV_per_atom": 67}, "notes_on_the_results": {"notes": ["Through its 4 O, Ag shares corners with 4 Np. Through its 6 O, Np shares corners with 4 Ag. That count leaves out Cs.", "No moments survive from a start with parallel spins.", "The band gap is direct, at Γ. The conduction bands are as low at the zone-boundary point k = (0, 0, 1), to within 0.01 eV. Here k is in the reciprocal axes of the conventional cell."]}, "run_times": {"relaxation_and_ground_state": ["The learned potential PET-OMat, first guess at the structure, which DFT may not use (10 atoms): 10 s on 4 vCPUs (AMD EPYC).", "r²SCAN single point, 4 runs (10 atoms): from 10 s (75 k-points) to 27 s (75 k-points, spin-polarised) on 4 vCPUs (Intel Xeon), summing to 81 s.", "r²SCAN single point (10 atoms, 75 k-points, spin-polarised): 25 s on 16 vCPUs (Intel Xeon).", "r²SCAN relaxation (10 atoms, 5×5×5 k-mesh, 7 steps): 42 s on 4 vCPUs (Intel Xeon).", "r²SCAN single point with band energies, 2 runs (10 atoms, 147 k-points): 14 s (bands at 6 k-points) and 22 s (bands at 71 k-points) on 4 vCPUs (Intel Xeon).", "r²SCAN+SOC single point with band energies (10 atoms, 75 k-points, bands at 7 k-points): 52 s on 4 vCPUs (Intel Xeon).", "Together these used 21 vCPU-minutes."]}}